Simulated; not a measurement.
{"material": "amorphous Si₄₀K₂₇Al₂₀Ge₁₃ oxide", "family": "silicate glasses and oxynitrides", "design": {"base": "Si", "second": "Al", "second_percent": 20, "third": "Ge", "third_percent": 13, "fourth": "K", "fourth_percent": 27, "nitrogen": 0}, "nominal_atomic_percent": {"Al": 8.02, "Ge": 5.21, "K": 10.82, "O": 59.92, "Si": 16.03}, "method": "The learned potential PET-MAD-S 1.6 cooled 6 melts of about 100 atoms (starting temperature 3800 to 4200 K) at 84 to 93 K/ps, with its pressure corrected to DFT's, to 45% of their starting temperature, and then to 300 K in a few ps. r²SCAN+rVV10 then relaxed each glass's atoms and volume at 0 K. Springs kept the hot anions from pairing. So fast a quench leaves more disorder than a real glass has, and the composition may really crystallise or unmix. VASP then calculated the cells in r²SCAN+rVV10 at one k-point, without spin. A cell counts as relaxed if no force is over 0.15 eV/Å. A learned potential proposes how the ions follow a strain or a field, and directions in which it slides are pinned. That can leave one cell's modulus a fifth too high. The moduli are Voigt's averages, an upper bound. Neighbours are counted within 1.32 times the cation's usual distance to its three nearest anions, and their means are over the cations. The mean bond length averages each kind of bond's median. The formation energy is from the elements' crystals and molecules, whose runs had their own cutoff and k-meshes, with no correction. The electrons' responses are plain r²SCAN's. The spectrum is of independent electrons on a finer mesh, with the empty bands raised by HSE06's shift. Tauc's line is fitted where α is 30,000 to 200,000 per cm, and no gap is given where it ends well below the cells' lowest transitions. The index is at 633 nm, from ε∞ in a finite field, with that spectrum's dispersion.", "check_against_measurements": {"summary": "Against measurements on dense films and bulk glasses of oxides and oxynitrides, this method's mean error, and its root-mean-square error in a change, were: density 1% low and 5% (45 cases); Young's modulus 18% low and 21% (29 cases); index 1% high and 3% (34 cases); dielectric constant κ 3% low and 37% (76 cases); Tauc gap 13% low and 23% (31 cases, and 1 with no value). Over amorphous materials of all sorts, they were 1% high and 2% for 50 bond lengths, and 1% high and 13% for 53 coordination numbers. No formation energy or thermal conductivity was compared.", "properties": {"density": {"bar": "met", "least_change_taken_as_resolved": "12%"}, "Young's modulus": {"bar": "missed, with an error in a change of 21% (23% among films), against a bar of 11% and 64% for predicting no change", "least_change_taken_as_resolved": "26%"}, "refractive index": {"bar": "missed, with an error in a change of 4.1% among films, against a bar of 3.5% and 19% for predicting no change", "least_change_taken_as_resolved": "7%"}, "dielectric constant κ": {"bar": "missed, with an error in a change of 37% (45% among films), against a bar of 15% and 90% for predicting no change", "least_change_taken_as_resolved": "57%"}, "Tauc gap": {"bar": "missed, with an error in a change of 23%, against a bar of 9% and 39% for predicting no change", "least_change_taken_as_resolved": "26%"}, "mean bond length": {"bar": "missed, with an error in a change of 2.7% among films, against a bar of 2% and 22% for predicting no change", "least_change_taken_as_resolved": "4%"}, "mean coordination number": {"bar": "missed, with an error in a change of 13% (15% among films), against a bar of 10% and 69% for predicting no change", "least_change_taken_as_resolved": "17%"}}}, "density_g_per_cm3": {"mean": 2.552, "standard_error": 0.032, "cells": 6}, "youngs_modulus_gpa": {"mean": 49.905, "standard_error": 3.089, "cells": 6}, "refractive_index": {"mean": 1.52, "standard_error": 0.006, "cells": 4}, "static_dielectric_constant": {"mean": 5.65, "standard_error": 0.144, "cells": 4}, "tauc_gap_ev": {"mean": 5.551, "standard_error": 0.06, "cells": 4}, "mean_coordination": {"mean": 4.795, "standard_error": 0.044, "cells": 6}, "mean_bond_length_angstrom": {"mean": 2.157, "standard_error": 0.013, "cells": 6}, "formation_energy_ev_per_atom": {"mean": -2.738, "standard_error": 0.009, "cells": 6}, "reuss_lower_bound_on_youngs_modulus_gpa": 45.057, "neighbours": {"Al": {"O": {"number": 4.0, "median_distance_angstrom": 1.751}}, "Ge": {"O": {"number": 4.0, "median_distance_angstrom": 1.752}}, "K": {"O": {"number": 6.984, "median_distance_angstrom": 2.9}}, "O": {"Al": {"number": 0.536, "median_distance_angstrom": 1.751}, "Ge": {"number": 0.346, "median_distance_angstrom": 1.752}, "K": {"number": 1.249, "median_distance_angstrom": 2.9}, "Si": {"number": 1.07, "median_distance_angstrom": 1.625}}, "Si": {"O": {"number": 3.99, "median_distance_angstrom": 1.625}}}, "spectrum": {"note": "Near and below the gap it includes the defect states that so fast a quench leaves.", "photon_energy_ev": [4.6, 5.1, 5.6, 6.1, 6.6, 7.1, 7.6, 8.1, 8.6], "epsilon_2": [0.001, 0.007, 0.024, 0.064, 0.16, 0.325, 0.515, 0.665, 0.809]}, "notes_on_the_results": {"remarks": ["HSE06's highest filled and lowest empty levels at Γ, which may be a defect's, lie 4.96, 4.56, 5.17, 5.00 eV apart in the cells. It puts the six levels on each side of the gap 1.17 eV further apart, on average, than r²SCAN does.", "Tauc's line is fitted to the cells' mean r²SCAN spectrum of independent electrons, raised by that much, where α is 30,000 to 200,000 cm⁻¹. α first reaches 10,000 cm⁻¹ at 6.05 eV and 100,000 cm⁻¹ at 7.50 eV.", "The cells' own indices are 1.501, 1.520, 1.530, 1.527, and those cells' mean density is 2.586 g/cm³."]}, "run_times": ["melt and quench on the learned potential PET-MAD-S 1.6 (with VASP's single points, to correct its pressure), 6 runs (98 to 102 atoms): 7,031 to 13,603 s each on 4 vCPUs (AMD EPYC).", "r²SCAN+rVV10 relaxation in VASP, 6 runs (98 to 102 atoms): 646 to 3,262 s each on 16 vCPUs (AMD EPYC, Intel Xeon).", "r²SCAN response to a field in VASP, 4 runs (98 to 101 atoms): 987 to 2,969 s each on 16 vCPUs (AMD EPYC, Intel Xeon).", "r²SCAN+rVV10 force constants in VASP, 4 runs (98 to 101 atoms): 1,058 to 1,993 s each on 16 vCPUs (AMD EPYC).", "r²SCAN+rVV10 elastic constants in VASP, 6 runs (98 to 102 atoms): 2,205 to 3,035 s each on 16 vCPUs (AMD EPYC, Intel Xeon).", "HSE06 levels in VASP, 4 runs (98 to 101 atoms): 167 to 302 s each on 16 vCPUs (AMD EPYC, Intel Xeon).", "r²SCAN optical spectrum in VASP, 4 runs (98 to 101 atoms): 631 to 1,418 s each on 16 vCPUs (AMD EPYC)."]}